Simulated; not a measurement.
{"formula": "InGa7As8", "space_group": "F-43m", "property": "point defect", "of": {"defect": "As on In's site"}, "method": {"name": "DD-RSH-CAM supercell at one k-point, with the atoms held where r²SCAN left them after a search in PBEsol, and corrected for its size", "program": "VASP 6.6.1, with our DFT code for the band gap and the permittivities, and pydefect 0.10.1 for the correction", "known_error": "This sort of defect wasn't checked systematically, but donors' levels deeper than 0.1 eV were 0.4 eV from measured ones on average, and anion vacancies' 0.2 eV."}, "notes": ["Charges from +2 to 0 were calculated, in a supercell of 64 atoms whose images lie 11.4 Å apart. There, at one mean-value k-point, away from Γ, VASP relaxed nine defect structures with PBEsol, and then, with r²SCAN, the best at each charge that the defect held. A relaxation stops, often at its first step in the second functional, once it is predicted to gain under 4 meV more in the first or 8 meV in the second, and that gain is counted. One that runs out of steps may have up to 50 meV left. The size correction (after Kumagai and Oba) uses a static permittivity of 14.1.", "VASP then ran DD-RSH-CAM on four of the defect's structures and on the perfect cell, with the atoms held. Those are the states that were stable in r²SCAN or might become so, and the hybrid hasn't tested any other charge. The valence-band top is the perfect cell's highest level, moved by r²SCAN's step from its k-point to the true top, and the gap of 1.2 eV is DD-RSH-CAM's by our DFT code. DD-RSH-CAM's share of exact exchange falls from 100% at short range to 8% at long range, which is the inverse of the crystal's electronic permittivity, and is half way between at 0.4 Å.", "Only the nearest neighbours are listed, so longer bonds may be left out."], "caution": "Some of these results are doubtful; see the notes after them.", "structure": {"cell": {"a": 11.448}, "sites": [["In", "4a", 0, 0, 0], ["Ga", "4b", 0.5, 0.5, 0.5], ["Ga", "24g", 0.0001, 0.25, 0.25], ["As", "16e", 0.1298, 0.1298, 0.1298], ["As", "16e", 0.625, 0.625, 0.625]], "relaxed_in": "r²SCAN", "starting_structure": "an ordered model of a disordered alloy, made by putting other elements into a structure from the Materials Project or the Crystallography Open Database and relaxing it with the learned potential PET-OMat"}, "values": {"host_band_gap_eV": 1.19, "stable_charges": [2, 1, 0], "further_charges_may_be_stable": true, "transition_levels": [{"charges": "+2/+1", "above_valence_band_eV": 0.62, "below_conduction_band_eV": 0.58}, {"charges": "+1/0", "above_valence_band_eV": null, "below_conduction_band_eV": null}]}, "ground_state": {"method": "r²SCAN", "program": "our DFT code", "energy_above_hull_meV_per_atom": 14, "magnetic_order": "none"}, "notes_on_the_results": {"notes": ["A carrier that is widely spread in r²SCAN isn't shown to be localised in the hybrid. In so small a cell its exchange with itself and the size correction then make its level too deep, so that isn't settled.", "As the Fermi level rises through the gap, the defect's charge goes from +2 to +1, then 0. (+2/+1) lies 0.62 eV above the valence-band top and 0.58 eV below the conduction-band bottom. (+1/0) isn't settled, and came out 0.93 eV above the valence-band top and 0.26 eV below the conduction-band bottom. No negative state was found to be stable in the gap.", "Counting from the valence-band top, the study from r²SCAN's energies, in HSE06's gap of 1.1 eV, has (+2/+1) at 0.44 eV; (+1/0) not settled. That puts (+2/+1) 0.62 eV below HSE06's conduction-band bottom.", "At a charge of +2, it has 4 As at 2.47 Å, where In had 4 As at 2.57 Å. At a charge of +1, with one unpaired electron and 67% of the atoms' spin on four As, it has 4 As at 2.50 to 2.54 Å, where In had 4 As at 2.57 Å. At a charge of 0, it has 4 As at 2.54 Å, where In had 4 As at 2.57 Å.", "No run was made at a negative charge, since the search stops where PBEsol shows no level of the defect's own for more electrons, so such a state isn't ruled out. Not every starting structure settled in the search for a distortion that traps an electron at a charge of +2, so a lower state at a charge of +1 may have been missed.", "The remaining notes are on the crystal's structure and ground state.", "At its size, the gap in r²SCAN is typically 20 to 40% too narrow, by our tests, and can be under half the real one."]}, "run_times": {"this_property": ["Our DFT code, r²SCAN DFPT permittivity and Born charges with their ground state (16 atoms, 5×5×5 k-mesh, 5×5×5 k-mesh for the density and further k-points of its own for the field's response): 60 s on 16 vCPUs (AMD EPYC).", "Our DFT code, RPA@r²SCAN dielectric matrix at one q-point with its ground state (16 atoms, 1 k-point, 1,565 empty bands, 150 eV screening cutoff): 25 s on 16 vCPUs (AMD EPYC).", "Our DFT code, DD-RSH-CAM single point (16 atoms, 4×4×4 k-mesh): 1.9 min on 16 vCPUs (AMD EPYC).", "Our DFT code, r²SCAN single point (16 atoms, 3×3×3 k-mesh): 6 s on 4 vCPUs (AMD EPYC).", "Our DFT code, HSE06 single point (16 atoms, 4×4×4 k-mesh): 68 s on 16 vCPUs (AMD EPYC).", "Our DFT code, r²SCAN single point with band energies (16 atoms, 4×4×4 k-mesh, bands at 4 k-points): 10 s on 4 vCPUs (AMD EPYC).", "Our DFT code, r²SCAN DFPT Γ-point phonons, permittivity and Born charges with their ground state (16 atoms, 5×5×5 k-mesh, 5×5×5 k-mesh for the density and further k-points of its own for the field's response): 1.9 min on 16 vCPUs (AMD EPYC).", "pydefect, finite-size charge corrections, 9 runs: 2 to 4 s each on 4 vCPUs, summing to 24 s.", "Its runs, timed or not, include those on the perfect crystal, and the semilocal search for the defect's structures."]}}